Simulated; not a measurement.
{"formula": "KLiTeCl6", "space_group": "P312", "property": "relaxed structure and formation energy", "method": {"name": "r²SCAN+rVV10", "program": "dft"}, "notes": ["A learned potential took the relaxation's first steps, and DFT finished it. No distortion of lower symmetry was looked for, except any that an order of spins or orbitals brings, so the crystal may be unstable against one.", "The values with spin–orbit coupling rest on a further run, with no atom moved. All the others leave it out.", "The hull is built from a list of measured and predicted phases of these elements, in the same method. Most of those were relaxed by a learned potential and then loosely by DFT, which in a few left the potential's cell as it was.", "The formation energy is relative to bcc K, bcc Li, trigonal Te and Cl₂ molecules.", "Our list of phases has no other structure of this formula, so none was compared.", "The gap of a halide in r²SCAN+rVV10 is typically 25 to 35% too narrow, by our tests.", "With spin–orbit coupling a gap in r²SCAN+rVV10 is usually too narrow, so it needn't be nearer the real one than the gap without."], "structure": {"cell": {"a": 6.597, "c": 6.701}, "sites": [["K", "1a", 0, 0, 0], ["Li", "1d", "1/3", "2/3", 0.5], ["Te", "1f", "2/3", "1/3", 0.5], ["Cl", "6l", 0.3687, -0.0005, 0.7185]], "relaxed_in": "r²SCAN+rVV10", "before_relaxation": {"source": "a calculated one from the Alexandria database", "space_group": "P312", "cell": {"a": 6.733, "c": 7.001}, "sites": [["K", "1a", 0, 0, 0], ["Li", "1d", "1/3", "2/3", 0.5], ["Te", "1f", "2/3", "1/3", 0.5], ["Cl", "6l", 0.3721, 0.0037, 0.7103]]}}, "values": {"formation_energy_eV_per_atom": -1.43, "energy_above_hull_meV_per_atom": 26, "cohesive_energy_eV_per_atom": 2.87, "band_gap_eV": 3.25, "gap_is_direct": true, "least_direct_gap_eV": 3.25, "density_g_per_cm3": 2.54, "volume_Å3_per_atom": 28.06, "magnetic_order": "none", "formation_energy_with_spin_orbit_eV_per_atom": -1.424, "band_gap_with_spin_orbit_eV": 2.89, "least_direct_gap_with_spin_orbit_eV": 2.89, "dimensions_of_bonding": 3, "is_polar": false, "nearest_neighbours_Å": {"Li–Cl": 2.55, "Te–Cl": 2.56, "K–Cl": 3.08}, "neighbours": {"K": "6 Cl at 3.08 Å [KCl₆ octahedron, angles 86 to 94°]", "Li": "6 Cl at 2.55 Å [LiCl₆ octahedron, angles 84 to 96°]", "Te": "6 Cl at 2.56 Å [TeCl₆ octahedron, angles 83 to 96°]", "Cl": "1 Li at 2.55 Å, 1 Te at 2.56 Å and 1 K at 3.08 Å"}, "lowest_mixture_of_other_formulas": [{"formula": "K2TeCl6", "space_group": "P2_1/c", "share_of_atoms": 0.5, "formation_energy_eV_per_atom": -1.523, "structure_is_by_analogy": true}, {"formula": "TeCl4", "space_group": "C2/c", "share_of_atoms": 0.278, "formation_energy_eV_per_atom": -0.803, "structure_is_from": "the Materials Project"}, {"formula": "LiCl", "space_group": "Fm-3m", "share_of_atoms": 0.222, "formation_energy_eV_per_atom": -2.126, "structure_is_from": "the Materials Project"}], "energy_above_that_mixture_meV_per_atom": 26}, "notes_on_the_results": {"notes": ["Through its 6 Cl, Li shares edges with 3 Te. Through its 6 Cl, Te shares edges with 3 Li. That count leaves out K.", "No moments survive from a start with parallel spins.", "The band gap is direct, at a point near k = (0.33, 0.33, 0.24). Here k is in the reciprocal axes of the conventional cell."], "on_the_method": {"known_error": "On compounds with a large volume per atom in our tests, it missed measured formation enthalpies by 0.06 eV per atom and volumes by 1.7% on average. Its competing phases and elements may have used any of our builds. Put on one zero, their energies agreed within 0.13 meV per atom in nine of ten, but about one magnetic run in fifty ended in another state."}}, "run_times": {"relaxation_and_ground_state": ["The learned potential PET-MAD, first guess at the structure, which DFT may not use (9 atoms): 8 s on 4 vCPUs (AMD EPYC).", "r²SCAN+rVV10 single point, 3 runs (9 atoms): from 6 s (3×3×3 k-mesh) to 19 s (4×4×4 k-mesh, spin-polarised) on 4 vCPUs (Intel Xeon), summing to 37 s.", "r²SCAN+rVV10 relaxation (9 atoms, 4×4×4 k-mesh, 7 steps): 20 s on 4 vCPUs (Intel Xeon).", "r²SCAN+rVV10 single point with band energies, 3 runs (9 atoms, 4×4×4 k-mesh): from 9 s (bands at 14 k-points) to 24 s (bands at 55 k-points) on 4 vCPUs (Intel Xeon), summing to 55 s.", "r²SCAN+rVV10+SOC single point with band energies, 2 runs (9 atoms, 3×3×3 k-mesh): 11 s (with a search for the band edges over many further k-points) and 12 s (bands at 8 k-points) on 16 vCPUs (Intel Xeon).", "Together these used 14 vCPU-minutes."]}}